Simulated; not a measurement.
{"formula": "K2Zn3(SeO3)4", "space_group": "C2/c", "property": "surface energy and band edges", "of": {"face": "(1 0 0)", "termination": "K, with Se at 0.16 Å beneath it as cut"}, "method": {"name": "r²SCAN on a slab, with HSE06 for the band edges that are marked so", "program": "dft", "known_error": "In our tests on ten faces, ionisation energies were on average 0.4 eV off in HSE06 and 0.8 in r²SCAN, and up to 1.1 and 1.7 too low (MgO), and seven faces' affinities 0.3 and 0.4 eV off on average, and up to 0.9 and 1.2; the surface energy is untested."}, "notes": ["The cut breaks 10.1 K–O (2.81 to 3.01 Å) bonds per nm², for the two new faces together.", "The slab is bare and stoichiometric. A learned potential (PET-OMat) chose its cut and starting positions, from which r²SCAN relaxed it, with its middle held. A reconstruction may have been missed.", "The remaining notes are on the crystal's structure and ground state.", "The gap in r²SCAN is typically 20 to 30% too narrow, by our tests."], "structure": {"cell": {"a": 11.438, "b": 8.662, "c": 13.706, "beta": 93.16}, "sites": [["K", "8f", 0.2115, 0.01, 0.4812], ["Zn", "4e", 0, 0.005, 0.25], ["Zn", "8f", 0.0264, 0.3484, 0.3989], ["Se", "8f", 0.0204, 0.3025, 0.6308], ["Se", "8f", 0.1975, 0.216, 0.2208], ["O", "8f", 0.0645, 0.1452, 0.8549], ["O", "8f", 0.082, 0.4363, 0.9073], ["O", "8f", 0.0872, 0.2669, 0.5246], ["O", "8f", 0.1131, 0.2021, 0.3215], ["O", "8f", 0.1353, 0.3629, 0.1526], ["O", "8f", 0.1386, 0.0569, 0.166]], "relaxed_in": "r²SCAN", "starting_structure": "a calculated one from the Materials Project", "slab": {"atoms": 126, "thickness_A": 17.1, "surface_cell": {"a": 8.66, "b": 13.71, "gamma": 90.0}}}, "values": {"surface_energy_J_per_m2": 0.19, "ionisation_energy_eV": 5.49, "electron_affinity_eV": 0.84, "ionisation_energy_hse06_eV": 6.15, "electron_affinity_hse06_eV": 0.46, "gap_at_face_eV": 4.64, "tensile_surface_stress_averaged_over_directions_N_per_m": -0.5, "outer_atoms_move_out_from_slab_middle_A": {"K": -0.41}}, "ground_state": {"method": "r²SCAN", "program": "dft", "energy_above_hull_meV_per_atom": 0, "magnetic_order": "none"}, "run_times": {"this_property": ["The learned potential PET-OMat, first guess at the structure, which DFT may not use (42 atoms): 20 s on 4 vCPUs (AMD EPYC).", "The learned potential PET-OMat, screening and relaxations of candidate slabs, 4 runs: from 2.7 min (at most 128 atoms, 1 face) to 14 min (at most 128 atoms, 12 faces) on 16 vCPUs, summing to 27 min.", "r²SCAN relaxation in a fixed cell, 4 runs (cell with vacuum): from 81 s (84 atoms, 4 k-points, 8 steps) to 2.2 min (126 atoms, 4 k-points, 8 steps) on 16 vCPUs (Intel Xeon), summing to 7.1 min.", "r²SCAN single point, 8 runs: from 14 s (42 atoms, 24 k-points) to 2.0 min (126 atoms, 6 k-points, cell with vacuum) on 16 vCPUs (Intel Xeon), summing to 5.9 min.", "r²SCAN single point with band energies, 2 runs: 12 s (42 atoms, 16 k-points, bands at 1 k-point) and 6.1 min (126 atoms, 6 k-points, bands at 14 k-points, cell with vacuum) on 16 vCPUs (Intel Xeon).", "r²SCAN single point with band energies (42 atoms, 9 k-points, bands at 1 k-point): 27 s on 4 vCPUs (Intel Xeon).", "HSE06 single point with band energies (42 atoms, 9 k-points, bands at 3 k-points): 29 s on 16 vCPUs (Intel Xeon).", "HSE06 single point (84 atoms, 2 k-points, cell with vacuum): 2.1 min on 16 vCPUs (Intel Xeon).", "Together these used 13 vCPU-hours.", "These runs were for 3 cuts of its faces together."]}}